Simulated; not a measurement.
{"formula": "Ta2Si", "space_group": "I4/mcm", "property": "dilute substitutional solute", "of": {"solute": "P"}, "method": {"name": "r²SCAN supercell, relaxed in a fixed cell and corrected for its strain", "program": "dft", "known_error": "In pure non-magnetic metals, plain r²SCAN missed 22 measured heats of solution by 0.13 eV on average and up to 0.5, 32 changes of volume by 0.6 Å³ and up to 3.8, with transition metals' the worst, and 18 bindings with a vacancy by 0.07 eV and up to 0.2, and all three heats at saturation were 0.3 to 0.7 eV too high; no compound was checked."}, "notes": ["One atom of P took the place of one of Si or Ta in a supercell of 48 atoms that repeats every 10.1 Å, and the atoms were relaxed in the fixed cell. Each of two unlike sites was calculated.", "The values leave out spin–orbit coupling."], "caution": "Some of these results are doubtful; see the notes after them.", "structure": {"cell": {"a": 6.169, "c": 5.048}, "sites": [["Ta", "8h", 0.1636, 0.6636, 0], ["Si", "4a", 0, 0, 0.25]], "relaxed_in": "r²SCAN", "starting_structure": "a calculated one from the Materials Project"}, "values": {"replaces": "Si", "heat_of_solution_from_its_element_eV": -1.91, "chemical_potential_of_the_replaced_atom_for_that_heat_from_its_element_eV": -1.64, "heat_of_solution_at_saturation_eV": 0.43, "change_of_volume_Å3_per_solute_atom": -2.0}, "ground_state": {"method": "r²SCAN", "program": "dft", "energy_above_hull_meV_per_atom": 0, "magnetic_order": "none"}, "notes_on_the_results": {"notes": ["Its heat of solution on Si is −1.91 eV, counted from black P (space group Cmce; measured enthalpies usually start from red P or else from white P, which lies higher), so dissolving it gives off heat. That is for the growth of the host that favours the solute most, with a chemical potential, counted from the element at 0 K, of −1.64 eV for Si, in equilibrium with solid Ta₃Si from the Materials Project. The heat would be 2.12 eV on Ta, in the growth that favours each. So those differences needn't be site preferences. The P prefers the site of Si to that of Ta by 4.07 eV where the host is grown poorest in Si, and the site of Si to that of Ta by 3.92 eV where it is poorest in Ta. At saturation the heat on Si is 0.43 eV, with chemical potentials, counted from the elements at 0 K, of −2.23 eV for P and −1.54 eV for Si, in equilibrium with solid Ta₅Si₃ from the Materials Project and solid Ta₃P from the Materials Project. The higher the heat at saturation, the less dissolves.", "With the P on Si, relaxing moves the nearest atoms: 2 Si by 0.04 Å outwards; 8 Ta by 0.02 Å inwards. The P stays on the site, and as nearest neighbours has 2 Si at 2.56 Å and 8 Ta at 2.61 Å. By the cell's stress and the host's bulk modulus, each atom of P would shrink the crystal by 2.0 Å³, or 12% of a mean atom's volume. This state has no moments, and no run started with one on the solute.", "On Ta the P would change the volume by +1.1 Å³, ends 0.92 Å off the site, and has 4 Ta at 2.42 to 2.54 Å and 2 Si at 2.56 Å.", "No site between the atoms was calculated. Each cell was relaxed again after the P had been pushed 0.3 Å off its place, so that no symmetry could hold it. That lowered the cell's energy by 0.69 eV for the lone P on Ta, and the results above are for that form. A lower form may still have been missed. Zero-point motion and the entropy of vibrations are left out.", "The remaining notes are on the crystal's structure and ground state.", "Spin–orbit coupling takes the ground state's density of states at the Fermi level from 0.47 to 0.37 per eV per atom."]}, "run_times": {"this_property": ["Choice of a supercell: 4 s on 16 vCPUs (AMD EPYC).", "r²SCAN single point, 3 runs (6 atoms, 1,536 k-points): 10 to 14 s each on 4 vCPUs (AMD EPYC), summing to 37 s.", "r²SCAN single point, 6 runs (48 atoms): from 36 s (3×3×3 k-mesh, spin-polarised) to 3.2 min (192 k-points) on 16 vCPUs (AMD EPYC), summing to 8.0 min.", "r²SCAN relaxation in a fixed cell, 7 runs (48 atoms, 3×3×3 k-mesh): from 17 s (3 steps) to 61 s (8 steps) on 16 vCPUs (AMD EPYC), summing to 4.0 min.", "Together these used 3.3 vCPU-hours.", "Its runs, timed or not, include those on the perfect crystal, but not any shared ones behind its elements' energies and its competing phases."]}}